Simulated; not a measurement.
{"series": "Core levels after adsorption of H2O on the close-packed faces of bare metals", "what_changes": "the metal", "about": "These values are gathered from the members' own records, and the series may have further members that aren't given here. A pair of members is compared in the methods that have both. The methods disagree on it if two put it in opposite orders, each by more than any stated margin, and it's otherwise too close to tell if one is within that margin. Signs are counted likewise. A percentage is null where the mean size is within the margin. Agreement between methods doesn't show that they're right.", "quantities": [{"quantity": "O 1s binding energy from the Fermi level, in eV", "methods_and_checks": ["Plane-wave PAW DFT in VASP 6.6.1, as the difference of total energies with and without a core hole, corrected on a surface for the hole's periodic images. Each functional takes the same structure, which r²SCAN+rVV10 in our DFT code relaxed, mostly from a learned potential's proposal. Each element's binding energies are tied to one measured line, so the functionals' agreement on their size shows little, and it's their changes between members that test them. The runs have a frozen core, and on our test molecules r²SCAN's 2p shifts of Al, Si, P and S were on average 6 to 7% larger than all-electron PySCF's, by up to 0.6 eV, and some metals' were off by as large a share or more. A small shift whose initial- and final-state parts nearly cancel can be off by a larger one. A member with unlike atoms of an element gives the sort that its note names. Unless the quantity names an element, that atom can be of another element from one member to the next, as the one that binds comes first. Outside metals each face has its own zero, its vacuum level, so a change of binding energy between faces includes that of their potentials, and spectra wouldn't show it as it stands. Members can differ in their site and coverage, and their own records have the known errors."], "members": [{"member": "bare Al(111)", "note": "1s of O in H2O, bonded to 2 H, and to Al of the surface; its sort is unchecked against measurements", "r²SCAN": 534.29, "RPBE": 534.11, "PBEsol": 534.13}, {"member": "bare Co(0001)", "note": "1s of O in H2O, bonded to 2 H, and to Co of the surface", "r²SCAN": 533.26, "RPBE": 533.22, "PBEsol": 533.18}, {"member": "bare Cu(111)", "note": "1s of O in H2O, bonded to 2 H, and to Cu of the surface", "r²SCAN": 533.23, "RPBE": 533.15, "PBEsol": 533.1}, {"member": "bare Mo(110)", "note": "1s of O in H2O, bonded to 2 H, and to Mo of the surface", "r²SCAN": 533.64, "RPBE": 533.55, "PBEsol": 533.55}, {"member": "bare Ru(0001)", "note": "1s of O in H2O, bonded to 2 H, and to Ru of the surface", "r²SCAN": 533.22, "RPBE": 533.14, "PBEsol": 533.11}, {"member": "bare Rh(111)", "note": "1s of O in H2O, bonded to 2 H, and to Rh of the surface", "r²SCAN": 533.15, "RPBE": 533.07, "PBEsol": 533.0}, {"member": "bare W(110)", "note": "1s of O in H2O, bonded to 2 H, and to W of the surface; its sort is unchecked against measurements", "r²SCAN": 533.73, "RPBE": 533.66, "PBEsol": 533.67}, {"member": "bare Ir(111)", "note": "1s of O in H2O, bonded to 2 H, and to Ir of the surface", "r²SCAN": 533.13, "RPBE": 533.09, "PBEsol": 533.04}], "agreement": {"margin": 0.1, "all methods": {"on_each_member's_sign": {"agree": 8, "disagree": 0}, "on_each_pair's_order": {"agree": 19, "disagree": 0, "too_close_to_tell": 9}}, "RPBE against r²SCAN": {"on_each_member's_sign": {"agree": 8, "disagree": 0}, "on_each_pair's_order": {"agree": 19, "disagree": 0, "too_close_to_tell": 9}, "mean_difference": -0.0825, "mean_absolute_difference_as_percent_of_the_mean_size": 0.0, "mean_absolute_difference_in_changes_between_members_as_percent_of_their_mean_size": 10.2}, "PBEsol against r²SCAN": {"on_each_member's_sign": {"agree": 8, "disagree": 0}, "on_each_pair's_order": {"agree": 19, "disagree": 0, "too_close_to_tell": 9}, "mean_difference": -0.109, "mean_absolute_difference_as_percent_of_the_mean_size": 0.0, "mean_absolute_difference_in_changes_between_members_as_percent_of_their_mean_size": 9.7}}}, {"quantity": "shift from free H2O's O bonded to 2 H, in eV", "methods_and_checks": ["Plane-wave PAW DFT in VASP 6.6.1, as the difference of total energies with and without a core hole, corrected on a surface for the hole's periodic images. Each functional takes the same structure, which r²SCAN+rVV10 in our DFT code relaxed, mostly from a learned potential's proposal. Each element's binding energies are tied to one measured line, so the functionals' agreement on their size shows little, and it's their changes between members that test them. The runs have a frozen core, and on our test molecules r²SCAN's 2p shifts of Al, Si, P and S were on average 6 to 7% larger than all-electron PySCF's, by up to 0.6 eV, and some metals' were off by as large a share or more. A small shift whose initial- and final-state parts nearly cancel can be off by a larger one. A member with unlike atoms of an element gives the sort that its note names. Unless the quantity names an element, that atom can be of another element from one member to the next, as the one that binds comes first. Outside metals each face has its own zero, its vacuum level, so a change of binding energy between faces includes that of their potentials, and spectra wouldn't show it as it stands. Members can differ in their site and coverage, and their own records have the known errors."], "members": [{"member": "bare Al(111)", "note": "1s of O in H2O, bonded to 2 H, and to Al of the surface; counted from free H2O's O bonded to 2 H; its sort is unchecked against measurements", "r²SCAN": -1.54, "RPBE": -1.82, "PBEsol": -1.67}, {"member": "bare Co(0001)", "note": "1s of O in H2O, bonded to 2 H, and to Co of the surface; counted from free H2O's O bonded to 2 H", "r²SCAN": -1.62, "RPBE": -1.9, "PBEsol": -1.62}, {"member": "bare Cu(111)", "note": "1s of O in H2O, bonded to 2 H, and to Cu of the surface; counted from free H2O's O bonded to 2 H", "r²SCAN": -1.82, "RPBE": -2.14, "PBEsol": -1.88}, {"member": "bare Mo(110)", "note": "1s of O in H2O, bonded to 2 H, and to Mo of the surface; counted from free H2O's O bonded to 2 H", "r²SCAN": -1.62, "RPBE": -1.91, "PBEsol": -1.61}, {"member": "bare Ru(0001)", "note": "1s of O in H2O, bonded to 2 H, and to Ru of the surface; counted from free H2O's O bonded to 2 H", "r²SCAN": -1.63, "RPBE": -1.89, "PBEsol": -1.62}, {"member": "bare Rh(111)", "note": "1s of O in H2O, bonded to 2 H, and to Rh of the surface; counted from free H2O's O bonded to 2 H", "r²SCAN": -1.61, "RPBE": -1.86, "PBEsol": -1.61}, {"member": "bare W(110)", "note": "1s of O in H2O, bonded to 2 H, and to W of the surface; counted from free H2O's O bonded to 2 H; its sort is unchecked against measurements", "r²SCAN": -1.25, "RPBE": -1.56, "PBEsol": -1.31}, {"member": "bare Ir(111)", "note": "1s of O in H2O, bonded to 2 H, and to Ir of the surface; counted from free H2O's O bonded to 2 H", "r²SCAN": -1.21, "RPBE": -1.46, "PBEsol": -1.22}], "agreement": {"margin": 0.1, "all methods": {"on_each_member's_sign": {"agree": 8, "disagree": 0}, "on_each_pair's_order": {"agree": 17, "disagree": 0, "too_close_to_tell": 11}}, "RPBE against r²SCAN": {"on_each_member's_sign": {"agree": 8, "disagree": 0}, "on_each_pair's_order": {"agree": 17, "disagree": 0, "too_close_to_tell": 11}, "mean_difference": -0.28, "mean_absolute_difference_as_percent_of_the_mean_size": 18.2, "mean_absolute_difference_in_changes_between_members_as_percent_of_their_mean_size": 13.7}, "PBEsol against r²SCAN": {"on_each_member's_sign": {"agree": 8, "disagree": 0}, "on_each_pair's_order": {"agree": 17, "disagree": 0, "too_close_to_tell": 11}, "mean_difference": -0.03, "mean_absolute_difference_as_percent_of_the_mean_size": 2.3, "mean_absolute_difference_in_changes_between_members_as_percent_of_their_mean_size": 23.7}}}, {"quantity": "shift from the substrate's own line, of a surface atom that the species has changed, in eV", "methods_and_checks": ["Plane-wave PAW DFT in VASP 6.6.1, as the difference of total energies with and without a core hole, corrected on a surface for the hole's periodic images. Each functional takes the same structure, which r²SCAN+rVV10 in our DFT code relaxed, mostly from a learned potential's proposal. Each element's binding energies are tied to one measured line, so the functionals' agreement on their size shows little, and it's their changes between members that test them. The runs have a frozen core, and on our test molecules r²SCAN's 2p shifts of Al, Si, P and S were on average 6 to 7% larger than all-electron PySCF's, by up to 0.6 eV, and some metals' were off by as large a share or more. A small shift whose initial- and final-state parts nearly cancel can be off by a larger one. A member with unlike atoms of an element gives the sort that its note names. Unless the quantity names an element, that atom can be of another element from one member to the next, as the one that binds comes first. Outside metals each face has its own zero, its vacuum level, so a change of binding energy between faces includes that of their potentials, and spectra wouldn't show it as it stands. Members can differ in their site and coverage, and their own records have the known errors."], "members": [{"member": "bare Al(111)", "note": "2p3/2 of surface Al bonded to 9 Al, and to O of the species; its sort is unchecked against measurements", "r²SCAN": 0.52, "RPBE": 0.52, "PBEsol": 0.51}, {"member": "bare Co(0001)", "note": "2p3/2 of surface Co bonded to 9 Co, and to O of the species; its own record has a doubt", "r²SCAN": -0.11, "RPBE": -0.15, "PBEsol": -0.15}, {"member": "bare Cu(111)", "note": "2p3/2 of surface Cu bonded to 9 Cu, and to O of the species", "r²SCAN": -0.38, "RPBE": -0.38, "PBEsol": -0.38}, {"member": "bare Mo(110)", "note": "3d5/2 of surface Mo bonded to 10 Mo, and to O of the species", "r²SCAN": -0.01, "RPBE": -0.04, "PBEsol": -0.03}, {"member": "bare Ru(0001)", "note": "3d5/2 of surface Ru bonded to 9 Ru, and to O of the species", "r²SCAN": -0.17, "RPBE": -0.18, "PBEsol": -0.14}, {"member": "bare Rh(111)", "note": "3d5/2 of surface Rh bonded to 9 Rh, and to O of the species", "r²SCAN": -0.2, "RPBE": -0.24, "PBEsol": -0.22}, {"member": "bare W(110)", "note": "4f7/2 of surface W bonded to 10 W, and to O of the species; its sort is unchecked against measurements", "r²SCAN": 0.01, "RPBE": 0.0, "PBEsol": 0.01}, {"member": "bare Ir(111)", "note": "4f7/2 of surface Ir bonded to 9 Ir, and to O of the species", "r²SCAN": -0.17, "RPBE": -0.19, "PBEsol": -0.17}], "agreement": {"margin": 0.1, "all methods": {"on_each_member's_sign": {"agree": 6, "disagree": 0, "too_close_to_tell": 2}, "on_each_pair's_order": {"agree": 20, "disagree": 0, "too_close_to_tell": 8}}, "RPBE against r²SCAN": {"on_each_member's_sign": {"agree": 6, "disagree": 0, "too_close_to_tell": 2}, "on_each_pair's_order": {"agree": 20, "disagree": 0, "too_close_to_tell": 8}, "mean_difference": -0.0187, "mean_absolute_difference_as_percent_of_the_mean_size": 9.6, "mean_absolute_difference_in_changes_between_members_as_percent_of_their_mean_size": 7.0}, "PBEsol against r²SCAN": {"on_each_member's_sign": {"agree": 6, "disagree": 0, "too_close_to_tell": 2}, "on_each_pair's_order": {"agree": 20, "disagree": 0, "too_close_to_tell": 8}, "mean_difference": -0.0075, "mean_absolute_difference_as_percent_of_the_mean_size": 7.6, "mean_absolute_difference_in_changes_between_members_as_percent_of_their_mean_size": 8.4}}}]}